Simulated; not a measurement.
{"formula": "MgPdSb", "space_group": "F-43m", "property": "plasma frequency and Fermi velocity", "method": {"name": "r²SCAN", "program": "The DFT code and BoltzTraP2 26.3.1", "known_error": "In our tests on 28 metals, its plasma frequencies missed the measured ones by 13% in the median and were mostly too high, most of all in the magnets Fe and FeSn, at 1.7 and 2.6 times the measured."}, "notes": ["BoltzTraP2 interpolated the bands from 120 irreducible k-points. The sums over the Fermi surface are at 300 K, without spin–orbit coupling. The plasma frequency is Drude's, unscreened. All electrons are taken to have one mean free path λ, which isn't calculated. Correlations that make electrons heavier are left out."], "values": {"plasma_frequency_eV": 6.33, "rms_fermi_velocity_1e5_m_per_s": 8.91, "resistivity_times_mean_free_path_1e-16_ohm_m2": 11.4}, "structure": {"cell": {"a": 6.295}, "sites": [["Mg", "4a", 0, 0, 0], ["Pd", "4c", 0.25, 0.25, 0.25], ["Sb", "4b", 0.5, 0.5, 0.5]], "relaxed_in": "r²SCAN", "starting_structure": "a calculated one from the Materials Project"}, "ground_state": {"method": "r²SCAN", "program": "dft", "energy_above_hull_meV_per_atom": 0, "magnetic_order": "none"}, "run_times": {"this_property": ["r²SCAN single point with band energies, 3 runs (3 atoms, 9×9×9 k-mesh): from 7 s (bands at 56 k-points) to 17 s (bands at 320 k-points) on 4 vCPUs, summing to 34 s.", "BoltzTraP2, band interpolation and Boltzmann transport, 2 runs (3 atoms, 3 bands): 6 s (120 irreducible k-points) and 7 s (56 irreducible k-points) on 4 vCPUs (AMD EPYC).", "Together these used 3.1 vCPU-minutes."]}}